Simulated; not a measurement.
{"formula": "Sn2P2O7", "space_group": "C2/c", "property": "band gap", "method": {"name": "HSE06, without phonons or spin–orbit coupling, but for the values that name the coupling", "program": "dft", "known_error": "In our tests on 31 oxides and halides of Zn, Cd, Ga, In, Ge, Sn or Sb, HSE06's gap was nearly always narrower than the measured one, by 0.55 eV on average."}, "notes": ["The change that spin–orbit coupling makes to the gap is from HSE06 made self-consistent with it."], "caution": "The crystal's structure or ground state is in some doubt; see the notes after the results.", "structure": {"cell": {"a": 6.868, "b": 8.157, "c": 11.715, "beta": 96.61}, "sites": [["Sn", "8f", 0.0372, 0.1916, 0.0529], ["P", "8f", 0.1877, 0.443, 0.7089], ["O", "4e", 0, 0.6503, 0.25], ["O", "8f", 0.1143, 0.3957, 0.1568], ["O", "8f", 0.1675, 0.0354, 0.1846], ["O", "8f", 0.238, 0.17, 0.3809]], "relaxed_in": "r²SCAN+rVV10", "starting_structure": "a calculated one from the Alexandria database"}, "values": {"band_gap_eV": 3.39, "gap_type": "direct", "valence_top_at": "Γ", "conduction_bottom_at": "Γ", "least_direct_gap_eV": 3.39, "band_gap_with_spin_orbit_eV": 3.34, "least_direct_gap_with_spin_orbit_eV": 3.34}, "ground_state": {"method": "r²SCAN+rVV10", "program": "dft", "energy_above_hull_meV_per_atom": 41, "band_gap_eV": 2.81, "band_gap_with_spin_orbit_eV": 2.79, "magnetic_order": "none"}, "notes_on_the_results": {"notes": ["The remaining notes are on the crystal's structure and ground state.", "The crystal lies 41 meV per atom above another structure of this formula, a measured one (COD 4000542) in space group P-1."]}, "run_times": {"this_property": ["HSE06 single point with band energies (22 atoms, 30 k-points, bands at 5 k-points): 30 s on 16 vCPUs (Intel Xeon).", "HSE06 single point (22 atoms, 12 k-points): 17 s on 16 vCPUs (Intel Xeon).", "HSE06+SOC single point (22 atoms, 12 k-points): 89 s on 16 vCPUs (Intel Xeon).", "Together these used 36 vCPU-minutes."]}}